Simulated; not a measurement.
{"material": "WSi₂ on AlN(10-10)", "family": "contacts to nitride semiconductors", "design": {"semiconductor": "AlN", "face": "(10-10)", "contact": "WSi2"}, "name": "WSi₂ on AlN(10-10)", "semiconductor": "AlN", "semiconductor_face": "(10-10)", "contact": "WSi2", "contact_structure": "MoSi₂ type", "contact_space_group": "I4/mmm", "spin": "none, so any magnetic order is left out", "terminating_element": null, "segregated_element": null, "method": "Periodic cells of alternating semiconductor and contact, each with two interfaces and its own orientation of the contact, which takes the strain. The learned potential PET-MAD chose each cell's endings and arrangement. Our DFT code then relaxed all but the semiconductor's middle in r²SCAN (PAW, 480 eV). A barrier joins r²SCAN's Fermi level to the bulk's HSE06 band edges through the electrostatic potential in that middle, with spin–orbit coupling in the valence edge. It and the interface energy are means of the cell's two interfaces. The interface energy is against the bulk semiconductor and the strained contact, whose strain energy is the learned potential's, at the chemical potentials given, which are in the middle of any range that is left free, and against the pure element for any added atoms. That with no reservoir has each cell at the potentials that favour it least, of those that the two crystals allow. A relaxation has settled once its forces are under 0.12 eV/Å and the next step promises under 0.03 eV, or once they are under 0.35 eV/Å and two steps have gained under 0.03 eV.", "check_against_measurements": {"summary": "This method failed its comparison with measurements on such contacts. Against published electron barriers of 13 contacts on GaN and AlN, it was 1.16 eV off (root mean square), though studies of n-type and p-type layers differ by more than that among themselves. Within one study, the difference between two contacts was 1.00 eV off, which is worse than the 0.42 eV of predicting none. AlGaN₂, BN, most compounds and interface energies are unchecked. That comparison came before the search was made to favour stoichiometric faces, and a rerun of most of its cases was still worse than predicting none. The calculated gaps of GaN and AlN are 3.15 and 5.61 eV, against a measured 3.43 (Liu et al., MRS Proceedings) and 6.02 (Physical Review B 82, 075208, 2010). So these values are this method's, and aren't known to be a real contact's.", "properties": {}}, "notes": ["with one cell, the barrier is that of the arrangement found, and another search could give a different one", "every interface is clean and at 0 K; the search lets the outer 3 to 4 Å of each crystal mix, which for a reactive metal can take up most or all of the contact, as that may be only 11 Å thick", "the search is short and can miss the lowest arrangement, and the barriers have no image lowering or band bending", "the k-mesh is shifted to leave out the zone's centre, so states at a band's very edge aren't sampled; a negative barrier means that the Fermi level lies in the band, and its size is rough", "VASP supplied the band edges' small steps from the k-mesh to the true extrema, and the spin–orbit shift", "in choosing the cells, any more or less N than a stoichiometric face has was priced at whichever end of the semiconductor's range of chemical potentials favours it least"], "electron_barrier_eV": 2.2, "hole_barrier_eV": 3.41, "hse06_band_gap_eV": 5.61, "interface_energy_J_per_m2": 2.7, "interface_energy_with_no_reservoir_J_per_m2": 2.7, "values_are": "means over the cells", "cells_without_a_result": 0, "barrier_standard_error_eV": 0.27, "barrier_standard_error_is": "from the 0.27 eV by which such a contact's cells usually scatter", "chemical_potentials_against_the_elements_eV": {"Al": -1.63, "N": -1.63, "W": -0.47, "Si": -0.23}, "cells": [{"contact_face": "(001)", "contact_strains_percent": [3.2, -3.3], "area_angstrom2": 61.8, "formula": "Al72N72Si48W24", "electron_barrier_eV": 2.2, "hole_barrier_eV": 3.41, "interface_energy_J_per_m2": 2.7, "k_mesh": [4, 4, 1], "largest_force_eV_per_angstrom": 0.051, "relaxation_settled": true, "thickest_mixed_layer_angstrom": 0.0, "contact_atoms": 72, "contact_atoms_over_3.6_angstrom_from_the_semiconductors": 58, "structure_from_the_learned_potential": {"lattice_angstrom": [[6.212, 0.0, 0.0], [0.0, 9.947, 0.0], [0.005, -4.142, 40.69]], "species": ["Si", "Si", "Si", "Si", "Si", "Si", "W", "W", "W", "W", "W", "W", "Si", "Si", "Si", "Si", "Si", "Si", "N", "N", "Al", "Al", "N", "N", "Al", "Al", "Al", "Al", "N", "N", "Al", "Al", "N", "N", "N", "N", "Al", "Al", "N", "N", "Al", "Al", "N", "N", "Al", "Al", "N", "N", "Al", "Al", "Al", "N", "Al", "N", "Al", "N", "Al", "N", "Al", "N", "Al", "N", "Al", "N", "Al", "N", "Al", "N", "Al", "N", "Al", "N", "Al", "N", "Al", "N", "Al", "N", "Al", "N", "Al", "N", "Al", "N", "Al", "N", "Al", "N", "Al", "N", "Al", "N", "Al", "N", "Al", "N", "Al", "N", "Al", "N", "Al", "N", "Al", "N", "Al", "N", "Al", "N", "Al", "N", "Al", "N", "Al", "N", "Al", "N", "Al", "N", "Al", "N", "Al", "N", "Al", "N", "Al", "N", "Al", "N", "Al", "N", "Al", "Al", "N", "N", "Al", "Al", "N", "N", "Al", "Al", "N", "N", "Al", "Al", "N", "N", "N", "N", "Al", "Al", "N", "N", "Al", "Al", "Al", "Al", "N", "N", "Al", "Al", "N", "N", "Si", "Si", "Si", "Si", "Si", "Si", "W", "W", "W", "W", "W", "W", "Si", "Si", "Si", "Si", "Si", "Si", "Si", "Si", "Si", "Si", "Si", "Si", "W", "W", "W", "W", "W", "W", "Si", "Si", "Si", "Si", "Si", "Si", "Si", "Si", "Si", "Si", "Si", "Si", "W", "W", "W", "W", "W", "W", "Si", "Si", "Si", "Si", "Si", "Si"], "cartesian_positions_angstrom": [[6.204, 5.384, -15.876], [3.098, 5.384, -15.876], [6.203, 8.781, -15.696], [3.1, 8.782, -15.695], [3.098, 2.017, -15.662], [6.202, 2.017, -15.662], [4.65, 7.035, -14.635], [1.544, 7.036, -14.634], [4.649, 3.758, -14.594], [1.543, 3.757, -14.593], [1.541, 0.415, -14.295], [4.647, 0.417, -14.269], [3.098, 5.452, -13.357], [-0.008, 5.452, -13.357], [6.201, 8.286, -13.088], [3.098, 8.286, -13.088], [6.203, 2.444, -12.998], [3.103, 2.444, -12.998], [3.104, 8.151, -11.292], [6.209, 8.151, -11.292], [6.208, 0.121, -11.278], [3.11, 0.121, -11.278], [3.105, 2.969, -11.234], [6.21, 2.969, -11.234], [3.105, 4.924, -11.092], [6.211, 4.924, -11.092], [1.551, 7.486, -10.378], [4.657, 7.485, -10.378], [1.553, 0.595, -10.344], [4.659, 0.596, -10.337], [1.552, 2.458, -10.282], [4.658, 2.459, -10.279], [4.658, 5.568, -10.25], [1.552, 5.569, -10.25], [1.552, 8.049, -8.581], [4.658, 8.049, -8.58], [1.552, 9.939, -8.523], [4.658, 9.938, -8.519], [1.552, 3.085, -8.528], [4.658, 3.086, -8.526], [1.552, 4.989, -8.454], [4.658, 4.99, -8.453], [3.104, 0.59, -7.643], [-0.0, 0.59, -7.643], [-0.001, 7.472, -7.636], [3.105, 7.472, -7.636], [3.104, 5.576, -7.6], [6.211, 5.576, -7.6], [3.105, 2.487, -7.609], [6.211, 2.487, -7.609], [3.106, 0.011, -5.821], [3.106, 8.063, -5.852], [3.106, 4.986, -5.803], [3.106, 3.086, -5.84], [6.212, 0.011, -5.821], [6.212, 8.063, -5.852], [6.212, 4.986, -5.803], [6.212, 3.086, -5.84], [1.553, 7.475, -4.931], [1.553, 5.576, -4.931], [1.553, 2.501, -4.931], [1.553, 0.602, -4.931], [4.659, 7.475, -4.931], [4.659, 5.576, -4.931], [4.659, 2.501, -4.931], [4.659, 0.602, -4.931], [4.659, 0.014, -3.138], [4.659, 8.062, -3.138], [4.659, 4.988, -3.138], [4.659, 3.089, -3.138], [1.553, 0.014, -3.138], [1.553, 8.062, -3.138], [1.553, 4.988, -3.138], [1.553, 3.089, -3.138], [3.106, 7.475, -2.242], [3.106, 5.576, -2.242], [3.106, 2.501, -2.242], [3.106, 0.602, -2.242], [6.212, 7.475, -2.242], [6.212, 5.576, -2.242], [6.212, 2.501, -2.242], [6.212, 0.602, -2.242], [6.212, 0.014, -0.448], [6.212, 8.062, -0.448], [6.212, 4.988, -0.448], [6.212, 3.089, -0.448], [3.106, 0.014, -0.448], [3.106, 8.062, -0.448], [3.106, 4.988, -0.448], [3.106, 3.089, -0.448], [4.659, 7.475, 0.448], [4.659, 5.576, 0.448], [4.659, 2.501, 0.448], [4.659, 0.602, 0.448], [1.553, 7.475, 0.448], [1.553, 5.576, 0.448], [1.553, 2.501, 0.448], [1.553, 0.602, 0.448], [1.553, 0.014, 2.242], [1.553, 8.062, 2.242], [1.553, 4.988, 2.242], [1.553, 3.089, 2.242], [4.659, 0.014, 2.242], [4.659, 8.062, 2.242], [4.659, 4.988, 2.242], [4.659, 3.089, 2.242], [6.212, 7.475, 3.138], [6.212, 5.576, 3.138], [6.212, 2.501, 3.138], [6.212, 0.602, 3.138], [3.106, 7.475, 3.138], [3.106, 5.576, 3.138], [3.106, 2.501, 3.138], [3.106, 0.602, 3.138], [3.106, 0.014, 4.931], [3.106, 8.062, 4.931], [3.106, 4.988, 4.931], [3.106, 3.089, 4.931], [6.212, 0.014, 4.931], [6.212, 8.062, 4.931], [6.212, 4.988, 4.931], [6.212, 3.089, 4.931], [1.553, 7.473, 5.822], [1.553, 5.577, 5.852], [1.553, 2.5, 5.803], [1.553, 0.6, 5.839], [4.659, 7.473, 5.822], [4.658, 5.577, 5.852], [4.659, 2.5, 5.803], [4.658, 0.6, 5.839], [1.554, 9.949, 7.609], [4.66, 9.949, 7.609], [4.66, 3.092, 7.599], [1.554, 3.092, 7.599], [4.66, 4.987, 7.636], [1.554, 4.987, 7.636], [1.554, 8.052, 7.644], [4.661, 8.052, 7.644], [3.107, 2.504, 8.451], [6.213, 2.504, 8.451], [6.212, 0.6, 8.527], [3.106, 0.6, 8.526], [3.108, 7.453, 8.521], [6.214, 7.453, 8.522], [3.106, 5.564, 8.58], [6.212, 5.564, 8.581], [3.107, 3.084, 10.247], [6.213, 3.084, 10.247], [3.108, 9.92, 10.281], [0.002, 9.92, 10.282], [3.11, 8.057, 10.34], [0.004, 8.057, 10.343], [3.107, 5.002, 10.38], [6.213, 5.002, 10.38], [1.554, 2.44, 11.086], [4.66, 2.44, 11.086], [4.66, 0.485, 11.234], [1.555, 0.485, 11.234], [1.559, 7.584, 11.281], [4.662, 7.584, 11.281], [1.554, 5.666, 11.295], [4.659, 5.666, 11.295], [4.656, 9.907, 12.998], [1.552, 9.907, 12.998], [1.55, 5.804, 13.09], [4.655, 5.804, 13.09], [4.66, 2.962, 13.35], [1.554, 2.962, 13.35], [3.102, 7.875, 14.274], [6.208, 7.874, 14.283], [6.208, 1.271, 14.59], [3.103, 1.272, 14.59], [6.21, 4.549, 14.632], [3.104, 4.549, 14.632], [1.551, 9.478, 15.656], [4.656, 9.478, 15.656], [1.551, 6.292, 15.692], [4.656, 6.292, 15.692], [4.657, 2.901, 15.872], [1.55, 2.901, 15.872], [6.209, 1.217, 17.102], [6.208, 7.887, 17.013], [6.209, 4.595, 17.129], [3.103, 1.217, 17.102], [3.102, 7.887, 17.014], [3.103, 4.595, 17.129], [4.654, 2.914, 18.441], [4.654, 9.506, 18.366], [4.654, 6.259, 18.386], [1.548, 2.914, 18.441], [1.548, 9.506, 18.366], [1.548, 6.259, 18.386], [6.209, 1.238, 19.667], [6.209, 7.882, 19.669], [6.209, 4.585, 19.691], [3.103, 1.238, 19.667], [3.103, 7.882, 19.67], [3.103, 4.585, 19.691], [4.656, 2.921, 21.013], [4.656, 9.524, 20.997], [4.656, 6.233, 21.017], [1.55, 2.921, 21.013], [1.55, 9.524, 20.997], [1.55, 6.233, 21.018], [3.101, 4.61, 22.314], [3.1, 1.239, 22.245], [3.101, 7.858, 22.311], [6.206, 4.61, 22.314], [6.206, 1.239, 22.245], [6.206, 7.858, 22.311], [4.655, 2.936, 23.558], [4.656, 9.508, 23.58], [4.654, 6.237, 23.668], [1.549, 2.937, 23.559], [1.55, 9.507, 23.581], [1.548, 6.236, 23.671]]}, "structure_relaxed_in_r2scan": {"lattice_angstrom": [[6.212, 0.0, 0.0], [0.0, 9.947, 0.0], [0.003, -4.137, 40.797]], "species": ["Si", "Si", "Si", "Si", "Si", "Si", "W", "W", "W", "W", "W", "W", "Si", "Si", "Si", "Si", "Si", "Si", "N", "N", "Al", "Al", "N", "N", "Al", "Al", "Al", "Al", "N", "N", "Al", "Al", "N", "N", "N", "N", "Al", "Al", "N", "N", "Al", "Al", "N", "N", "Al", "Al", "N", "N", "Al", "Al", "Al", "N", "Al", "N", "Al", "N", "Al", "N", "Al", "N", "Al", "N", "Al", "N", "Al", "N", "Al", "N", "Al", "N", "Al", "N", "Al", "N", "Al", "N", "Al", "N", "Al", "N", "Al", "N", "Al", "N", "Al", "N", "Al", "N", "Al", "N", "Al", "N", "Al", "N", "Al", "N", "Al", "N", "Al", "N", "Al", "N", "Al", "N", "Al", "N", "Al", "N", "Al", "N", "Al", "N", "Al", "N", "Al", "N", "Al", "N", "Al", "N", "Al", "N", "Al", "N", "Al", "N", "Al", "N", "Al", "N", "Al", "Al", "N", "N", "Al", "Al", "N", "N", "Al", "Al", "N", "N", "Al", "Al", "N", "N", "N", "N", "Al", "Al", "N", "N", "Al", "Al", "Al", "Al", "N", "N", "Al", "Al", "N", "N", "Si", "Si", "Si", "Si", "Si", "Si", "W", "W", "W", "W", "W", "W", "Si", "Si", "Si", "Si", "Si", "Si", "Si", "Si", "Si", "Si", "Si", "Si", "W", "W", "W", "W", "W", "W", "Si", "Si", "Si", "Si", "Si", "Si", "Si", "Si", "Si", "Si", "Si", "Si", "W", "W", "W", "W", "W", "W", "Si", "Si", "Si", "Si", "Si", "Si"], "cartesian_positions_angstrom": [[6.227, 5.382, -15.889], [3.088, 5.382, -15.888], [6.207, 8.765, -15.782], [3.104, 8.766, -15.778], [3.106, 2.022, -15.737], [6.208, 2.025, -15.741], [4.659, 7.066, -14.666], [1.551, 7.077, -14.631], [4.658, 3.732, -14.642], [1.552, 3.717, -14.593], [1.545, 0.395, -14.502], [4.654, 0.441, -13.899], [3.11, 5.468, -13.395], [-0.008, 5.464, -13.394], [6.144, 8.305, -13.095], [3.173, 8.295, -13.093], [6.12, 2.476, -13.001], [3.198, 2.479, -12.999], [3.109, 8.149, -11.274], [6.208, 8.151, -11.274], [6.115, 0.135, -11.286], [3.205, 0.134, -11.29], [3.117, 3.029, -11.217], [6.201, 3.026, -11.218], [3.106, 4.964, -11.123], [6.211, 4.963, -11.123], [1.552, 7.492, -10.409], [4.659, 7.483, -10.391], [1.554, 0.608, -10.415], [4.659, 0.634, -10.222], [1.553, 2.474, -10.332], [4.659, 2.491, -10.275], [4.659, 5.583, -10.245], [1.552, 5.584, -10.25], [1.553, 8.065, -8.582], [4.659, 8.051, -8.561], [1.554, 9.958, -8.583], [4.659, 9.942, -8.492], [1.553, 3.084, -8.537], [4.659, 3.109, -8.502], [1.553, 4.993, -8.483], [4.659, 5.006, -8.47], [3.092, 0.597, -7.631], [0.015, 0.596, -7.631], [0.006, 7.48, -7.649], [3.1, 7.48, -7.65], [3.1, 5.582, -7.595], [6.217, 5.582, -7.595], [3.103, 2.495, -7.622], [6.215, 2.495, -7.622], [3.1, 0.013, -5.834], [3.105, 8.063, -5.842], [3.105, 4.989, -5.818], [3.104, 3.089, -5.83], [6.218, 0.013, -5.834], [6.213, 8.063, -5.842], [6.213, 4.989, -5.818], [6.213, 3.089, -5.83], [1.553, 7.475, -4.931], [1.553, 5.576, -4.931], [1.553, 2.501, -4.931], [1.553, 0.602, -4.931], [4.659, 7.475, -4.931], [4.659, 5.576, -4.931], [4.659, 2.501, -4.931], [4.659, 0.602, -4.931], [4.659, 0.014, -3.138], [4.659, 8.062, -3.138], [4.659, 4.988, -3.138], [4.659, 3.089, -3.138], [1.553, 0.014, -3.138], [1.553, 8.062, -3.138], [1.553, 4.988, -3.138], [1.553, 3.089, -3.138], [3.106, 7.475, -2.242], [3.106, 5.576, -2.242], [3.106, 2.501, -2.242], [3.106, 0.602, -2.242], [6.212, 7.475, -2.242], [6.212, 5.576, -2.242], [6.212, 2.501, -2.242], [6.212, 0.602, -2.242], [6.212, 0.014, -0.448], [6.212, 8.062, -0.448], [6.212, 4.988, -0.448], [6.212, 3.089, -0.448], [3.106, 0.014, -0.448], [3.106, 8.062, -0.448], [3.106, 4.988, -0.448], [3.106, 3.089, -0.448], [4.659, 7.475, 0.448], [4.659, 5.576, 0.448], [4.659, 2.501, 0.448], [4.659, 0.602, 0.448], [1.553, 7.475, 0.448], [1.553, 5.576, 0.448], [1.553, 2.501, 0.448], [1.553, 0.602, 0.448], [1.553, 0.014, 2.242], [1.553, 8.062, 2.242], [1.553, 4.988, 2.242], [1.553, 3.089, 2.242], [4.659, 0.014, 2.242], [4.659, 8.062, 2.242], [4.659, 4.988, 2.242], [4.659, 3.089, 2.242], [6.212, 7.475, 3.138], [6.212, 5.576, 3.138], [6.212, 2.501, 3.138], [6.212, 0.602, 3.138], [3.106, 7.475, 3.138], [3.106, 5.576, 3.138], [3.106, 2.501, 3.138], [3.106, 0.602, 3.138], [3.106, 0.014, 4.931], [3.106, 8.062, 4.931], [3.106, 4.988, 4.931], [3.106, 3.089, 4.931], [6.212, 0.014, 4.931], [6.212, 8.062, 4.931], [6.212, 4.988, 4.931], [6.212, 3.089, 4.931], [1.547, 7.473, 5.834], [1.552, 5.576, 5.842], [1.552, 2.502, 5.818], [1.551, 0.602, 5.829], [4.665, 7.473, 5.834], [4.66, 5.576, 5.842], [4.66, 2.503, 5.818], [4.66, 0.602, 5.829], [1.55, 9.955, 7.622], [4.662, 9.955, 7.622], [4.664, 3.096, 7.596], [1.547, 3.096, 7.596], [4.665, 4.993, 7.649], [1.547, 4.993, 7.649], [1.538, 8.057, 7.631], [4.673, 8.057, 7.631], [3.106, 2.52, 8.471], [6.212, 2.506, 8.483], [6.212, 0.597, 8.537], [3.106, 0.622, 8.503], [3.106, 7.455, 8.492], [6.211, 7.471, 8.583], [3.106, 5.564, 8.561], [6.212, 5.578, 8.582], [3.106, 3.096, 10.246], [6.212, 3.096, 10.25], [3.106, 9.952, 10.275], [-0.0, 9.935, 10.332], [3.106, 8.096, 10.221], [-0.001, 8.069, 10.415], [3.106, 4.996, 10.391], [6.212, 5.005, 10.409], [1.553, 2.476, 11.124], [4.658, 2.477, 11.124], [4.648, 0.541, 11.217], [1.563, 0.54, 11.219], [1.652, 7.595, 11.286], [4.558, 7.595, 11.288], [1.556, 5.664, 11.274], [4.655, 5.664, 11.272], [4.567, 9.939, 13.001], [1.644, 9.934, 13.003], [1.62, 5.818, 13.095], [4.592, 5.814, 13.093], [4.658, 2.989, 13.395], [1.557, 2.989, 13.394], [3.11, 7.903, 13.892], [6.218, 7.863, 14.504], [6.212, 1.238, 14.591], [3.106, 1.25, 14.641], [6.212, 4.598, 14.632], [3.106, 4.582, 14.668], [1.556, 9.492, 15.741], [4.659, 9.49, 15.738], [1.556, 6.284, 15.783], [4.658, 6.286, 15.781], [4.676, 2.903, 15.888], [1.537, 2.903, 15.889], [6.213, 1.228, 17.146], [6.214, 7.888, 17.101], [6.213, 4.592, 17.171], [3.108, 1.234, 17.168], [3.108, 7.886, 17.164], [3.107, 4.581, 17.19], [4.664, 2.913, 18.468], [4.659, 9.522, 18.426], [4.656, 6.25, 18.444], [1.549, 2.91, 18.465], [1.556, 9.521, 18.422], [1.557, 6.249, 18.438], [6.215, 1.243, 19.725], [6.216, 7.888, 19.73], [6.215, 4.578, 19.735], [3.105, 1.246, 19.725], [3.104, 7.888, 19.734], [3.104, 4.574, 19.736], [4.662, 2.915, 21.067], [4.663, 9.539, 21.064], [4.662, 6.23, 21.067], [1.552, 2.918, 21.068], [1.552, 9.535, 21.064], [1.551, 6.23, 21.071], [3.11, 4.595, 22.362], [3.103, 1.248, 22.327], [3.109, 7.87, 22.363], [6.208, 4.594, 22.366], [6.218, 1.25, 22.331], [6.211, 7.869, 22.37], [4.659, 2.922, 23.608], [4.66, 9.524, 23.628], [4.659, 6.236, 23.636], [1.554, 2.933, 23.629], [1.554, 9.517, 23.65], [1.553, 6.235, 23.696]]}}], "run_times": ["structure search with the learned potential PET-MAD, 3 runs (203 to 216 atoms): 809 to 1,281 s each on 16 vCPUs (AMD EPYC, Intel Xeon).", "r²SCAN relaxation in our DFT code (216 atoms): 386 s on 16 vCPUs (Intel Xeon).", "r²SCAN single point in our DFT code (216 atoms): 953 s on 16 vCPUs (Intel Xeon)."]}